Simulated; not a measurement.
{"formula": "SnGeS2", "space_group": "Pmm2", "property": "Mössbauer parameters", "of": {"nucleus": "119Sn"}, "method": {"name": "r²SCAN", "program": "dft", "known_error": "In our tests its isomer shifts missed 27 measured ones by 0.12 mm/s on average, and its splittings were typically a quarter off, and too large for tin(II)."}, "notes": ["The parameters are for atoms at rest. Velocities are for the γ ray of 23.87 keV. The splitting has the sign of eQVzz, for the excited level's tabulated quadrupole moment Q of −132 mb (Stone, IAEA, INDC(NDS)-0833, 2021).", "The isomer shift is against CaSnO₃ or SnO₂, from the density at the nucleus by a straight line that is fitted to the measured shifts of 27 sites. How well it ranks similar crystals hasn't been tested.", "Spin–orbit coupling is left out, which can move the gradients at and beside Sn. In our tests it moved some heavy elements' by next to nothing, and Bi's in Bi₂Se₃ by over half."], "values": {"sites": {"Sn": {"isomer_shift_mm_per_s": 3.72, "quadrupole_splitting_mm_per_s": -0.48, "Vzz_1e21_V_per_m2": 5.52, "asymmetry": 0.5, "Vzz_axis": "along b (towards a neighbouring S)"}}}, "structure": {"cell": {"a": 3.832, "b": 5.663, "c": 4.286}, "sites": [["Sn", "1a", 0, 0, 0], ["Ge", "1d", 0.5, 0.5, 0.4846], ["S", "1b", 0, 0.5, 0.116], ["S", "1c", 0.5, 0, 0.5549]], "relaxed_in": "r²SCAN", "starting_structure": "a calculated one from the Alexandria database"}, "ground_state": {"method": "r²SCAN", "program": "dft", "energy_above_hull_meV_per_atom": 141, "magnetic_order": "none"}, "notes_on_the_results": {"notes": ["By Löwdin's projections, Sn's valence shell holds 1.86 s and 1.69 p electrons, of which the p orbital along the axis of Vzz holds 0.54 electrons, and the two across it 0.57 each on average. These counts move charge from anions to cations, so they compare only between sites with like neighbours, and to about 0.03 electron. In our tests an imbalance of under 0.2 electron followed the gradient poorly. In a few test crystals an s electron was worth about +3.6 mm/s of shift, and a p electron −0.4.", "The remaining notes are on the crystal's structure and ground state.", "Started from a learned potential's guess instead, DFT relaxes the crystal into another form, with space group Pmm2 and 26.66 Å³ per atom, which is 23 meV per atom lower.", "Another structure of this formula, one from OQMD in space group Pmc2_1, lies 105 meV per atom below the crystal."]}, "run_times": {"this_property": ["r²SCAN single point with electric field gradients, 2 runs (4 atoms): 13 s (4,200 k-points) and 43 s (10,584 k-points) on 16 vCPUs (Intel Xeon).", "r²SCAN single point (4 atoms, 2,288 k-points): 51 s on 4 vCPUs (Intel Xeon).", "Together these used 18 vCPU-minutes."]}}